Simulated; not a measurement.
{"material": "amorphous SiO₂/largely crystalline HfO₂ with an oxide layer of 75% Sr and 25% Ba", "family": "dipole layers between amorphous silica and largely crystalline hafnia", "design": {"dopant": "Ba", "codopant": "Sr", "share": 75}, "added_cations_1e14_per_cm2": {"Ba": 1.81, "Sr": 5.44}, "method": "Learned potentials made this structure. NEP89 quenched the two films, and PET-MAD relaxed them, and then, with every mass set to 25 u, melted the middle of the stack at 5000 K, held it at 3200 K for 4.5 ps, cooled it to 1400 K in 9 ps and then to 100 K, and relaxed it. r²SCAN at 500 eV (PAW, Γ point, dipole correction) then relaxed it for up to 12 steps, towards 0.12 eV/Å. Atoms tagged 0 stayed where the potentials put them, and those tagged 2 moved as one body. The undoped stacks' and crystalline oxides' values were calculated beforehand in the DFT code, with the same PAW files. A threshold shift is the vacuum step of a blank, which is the same stack with a layer of HfO₂, less this stack's.", "check_against_measurements": "This method missed its check: for six elements, differences between mean shifts were 0.32 V off, where 0.25 was allowed and predicting no change gives 0.44. That supports a large change's direction, and not its size. The other quantities are unchecked. No measured shift was compared for Ba. Measured with Sr alone, in other stacks: the most negative of five caps of unknown dose (Kirsch et al., Applied Physics Letters, 2008), whose shifts were 0.25 to 0.6 V in size (Sivasubramani et al., VLSI Symposium 2007).", "limits": "There is no silicon channel, gate metal or fixed charge, and the layer was put at the interface by hand. The potentials have no explicit long-range electrostatics. PET-MAD's energies favour large dipoles more than r²SCAN's do, so it probably exaggerates differences between layers. The slab's free faces can set its gap. The melt's height is fixed by an assumed volume for each oxide, which the added thickness mostly repeats.", "note": "This is one small glass. Its step scatters from glass to glass by 0.6 to 1.2 V, depending on the layer, so only the mean of many is a prediction. A state's shares are as the DFT code divides it among the atoms, and another division would give other shares.", "zero_of_the_shifts": "The blank only adds HfO₂ to HfO₂, which should shift nothing, yet its vacuum step lies 0.26 ± 0.05 V from that of the stack with no layer, for an unknown cause. So the zero of these shifts is unsure by about that much, and those from the blank were mostly more negative than the measured ones.", "threshold_shift_of_all_cells_V": {"mean": -1.08, "standard_error": 0.088, "cells": 127, "mean_from_the_stack_with_no_layer": -0.823}, "r2SCAN": {"vacuum_step_hafnia_less_silica_eV": -0.798, "slab_gap_eV": 4.104, "highest_filled_state_shares": {"Si": 0.0, "O": 0.95, "Hf": 0.05, "Sr": 0.0, "Ba": 0.0}, "lowest_empty_state_shares": {"Si": 0.05, "O": 0.61, "Hf": 0.06, "Sr": 0.18, "Ba": 0.1}, "threshold_shift_V": -0.997, "largest_force_left_eV_per_angstrom": 0.052, "dopants": {"Ba": {"effective_coordination_number": 4.9, "oxygen_bond_angstrom": 2.752, "share_of_its_oxygens_on_Si": 0.7, "share_of_its_oxygens_on_Hf": 0.3}, "Sr": {"effective_coordination_number": 5.42, "oxygen_bond_angstrom": 2.537, "share_of_its_oxygens_on_Si": 0.36, "share_of_its_oxygens_on_Hf": 0.68}}, "Si_O_Si_bridges": 43, "oxygens_on_one_Si": 10, "O_O_bonds": 0}, "structure_from_the_learned_potentials": {"cell_angstrom": [10.5, 10.5, 29.0], "elements": "Si O O Si O O Si O O O O O O O O O O O Si Si O Si O O O O Si Si O O Si O O Si Si O Si O Si Si O O O O Si Si O O O O O O O Si Si O O O Si Si Si O O Si O O O Si O O O Si O O O O Hf O O O O Hf O O O O Hf O O O O O O Hf O Hf O O Hf O O O O Hf Hf Hf Hf Hf O Hf Hf Hf Hf O Hf Hf Hf O Hf O O O O Hf O Hf O O O O O O O O O O Hf O O Hf O Hf O O Sr Ba Sr O O O O O Ba O Sr Sr O O Sr Sr", "tags": "0010011010001101100100001001101110110010011110000110110111001001011101011112112111121122221212222122122211212111212211221112211122121222112221121111111111111111", "positions_angstrom": [[9.808, 4.388, 5.914], [6.827, 3.411, 7.708], [9.648, 7.307, 12.054], [0.954, 9.727, 6.362], [6.502, 7.398, 5.366], [4.813, 6.774, 9.905], [2.999, 4.492, 9.082], [2.878, 5.903, 8.27], [8.536, 7.49, 9.727], [0.759, 0.532, 5.376], [5.803, 4.938, 5.918], [9.678, 7.114, 7.37], [4.911, 4.309, 14.465], [4.576, 10.497, 11.049], [9.866, 4.404, 7.529], [3.077, 8.404, 9.033], [8.127, 2.692, 11.304], [4.779, 7.23, 7.203], [6.358, 0.833, 6.35], [9.361, 1.753, 10.663], [8.28, 4.0, 5.52], [10.03, 7.358, 5.806], [0.396, 3.266, 5.422], [7.738, 0.859, 7.248], [6.217, 4.193, 10.201], [0.888, 8.255, 5.68], [6.811, 3.658, 6.112], [9.949, 7.007, 10.517], [2.074, 9.881, 11.006], [4.859, 0.7, 7.066], [0.025, 4.2, 9.0], [2.76, 7.366, 11.459], [3.218, 2.566, 16.059], [3.263, 0.778, 7.5], [5.794, 3.211, 8.946], [3.208, 4.853, 10.686], [3.914, 7.117, 8.546], [10.159, 9.804, 7.384], [5.896, 0.93, 11.043], [6.037, 6.415, 6.561], [4.265, 3.652, 8.527], [9.923, 2.736, 14.555], [5.963, 1.706, 9.571], [1.59, 3.837, 8.805], [3.906, 6.228, 11.176], [0.844, 1.93, 6.226], [7.196, 6.24, 7.72], [6.655, 10.052, 5.369], [10.175, 5.834, 5.24], [2.816, 1.939, 11.462], [10.255, 5.498, 9.97], [2.39, 1.992, 6.79], [0.648, 7.944, 9.959], [3.103, 0.639, 10.665], [7.415, 8.677, 5.763], [10.04, 1.155, 11.963], [10.099, 2.947, 9.887], [3.119, 0.899, 9.073], [9.21, 0.554, 7.895], [8.287, 7.394, 8.138], [10.367, 1.478, 15.531], [6.299, 2.237, 5.505], [8.869, 8.301, 5.119], [2.122, 8.417, 10.348], [10.222, 1.77, 7.426], [6.932, 4.554, 12.744], [7.087, 0.022, 11.589], [5.755, 5.361, 13.638], [7.6, 8.695, 7.405], [9.021, 0.637, 9.506], [2.43, 9.941, 7.03], [6.747, 3.48, 11.549], [2.843, 5.328, 20.304], [4.375, 6.904, 18.502], [6.278, 5.211, 20.143], [6.284, 9.046, 23.87], [5.145, 3.172, 16.154], [3.097, 10.262, 20.312], [2.786, 9.048, 23.872], [0.787, 3.538, 19.151], [0.741, 9.122, 17.566], [9.56, 7.92, 17.34], [5.351, 1.473, 17.472], [4.53, 6.643, 21.868], [5.518, 4.602, 17.389], [8.124, 6.365, 17.681], [4.529, 2.645, 23.444], [9.782, 6.607, 23.829], [1.032, 9.368, 22.059], [2.782, 3.794, 23.881], [6.559, 6.484, 14.437], [6.28, 1.352, 23.815], [3.827, 2.955, 19.092], [2.783, 10.483, 22.338], [1.025, 1.397, 21.859], [6.284, 10.483, 22.342], [4.528, 1.392, 21.858], [9.709, 7.47, 15.437], [9.784, 10.487, 22.345], [9.784, 9.05, 23.877], [9.55, 5.262, 20.228], [4.533, 9.366, 22.053], [8.033, 1.396, 21.863], [4.534, 7.899, 23.448], [1.27, 9.906, 19.304], [7.943, 9.764, 19.494], [1.03, 2.645, 23.449], [2.082, 2.864, 17.73], [6.277, 3.794, 23.872], [0.977, 5.405, 19.575], [7.886, 6.498, 19.676], [7.18, 0.632, 16.651], [8.035, 7.899, 23.449], [3.085, 7.985, 15.978], [6.281, 5.234, 22.348], [2.781, 5.234, 22.354], [4.51, 4.902, 19.115], [2.622, 5.031, 17.759], [1.033, 7.901, 23.454], [9.78, 1.355, 23.819], [4.532, 9.606, 18.275], [2.363, 0.901, 18.308], [7.902, 1.052, 18.536], [9.782, 5.237, 22.355], [8.036, 6.645, 21.867], [2.47, 7.134, 17.577], [9.916, 0.02, 20.119], [6.063, 0.023, 20.23], [8.033, 4.119, 22.062], [8.037, 9.368, 22.056], [9.183, 8.074, 19.49], [2.783, 6.606, 23.825], [6.526, 8.053, 19.772], [2.778, 1.352, 23.81], [1.032, 4.121, 22.067], [6.286, 6.604, 23.819], [4.474, 8.482, 19.863], [7.889, 9.21, 17.505], [4.528, 4.116, 22.057], [8.031, 2.648, 23.449], [9.78, 3.796, 23.881], [4.464, 1.021, 19.276], [9.026, 0.52, 15.626], [1.028, 6.648, 21.871], [3.459, 10.448, 16.13], [7.059, 8.046, 12.037], [1.351, 2.414, 13.079], [5.789, 2.255, 12.075], [0.343, 2.185, 16.914], [2.318, 8.095, 19.413], [0.498, 6.46, 17.916], [6.942, 2.432, 15.579], [8.703, 4.97, 15.51], [6.004, 10.011, 15.539], [7.991, 1.414, 13.528], [0.446, 8.75, 13.942], [1.048, 0.572, 14.808], [4.86, 6.125, 12.46], [5.906, 7.769, 16.561], [9.206, 2.545, 19.85]]}, "structure_after_r2SCAN": {"cell_angstrom": [10.5, 10.5, 29.0], "elements": "Si O O Si O O Si O O O O O O O O O O O Si Si O Si O O O O Si Si O O Si O O Si Si O Si O Si Si O O O O Si Si O O O O O O O Si Si O O O Si Si Si O O Si O O O Si O O O Si O O O O Hf O O O O Hf O O O O Hf O O O O O O Hf O Hf O O Hf O O O O Hf Hf Hf Hf Hf O Hf Hf Hf Hf O Hf Hf Hf O Hf O O O O Hf O Hf O O O O O O O O O O Hf O O Hf O Hf O O Sr Ba Sr O O O O O Ba O Sr Sr O O Sr Sr", "tags": "0010011010001101100100001001101110110010011110000110110111001001011101011112112111121122221212222122122211212111212211221112211122121222112221121111111111111111", "positions_angstrom": [[9.808, 4.388, 5.914], [6.827, 3.411, 7.708], [9.692, 7.216, 12.049], [0.954, 9.727, 6.362], [6.502, 7.398, 5.366], [4.808, 6.766, 9.891], [2.993, 4.488, 9.076], [2.878, 5.903, 8.27], [8.536, 7.466, 9.728], [0.759, 0.532, 5.376], [5.803, 4.938, 5.918], [9.678, 7.114, 7.37], [4.68, 4.178, 14.305], [4.496, 10.497, 11.031], [9.866, 4.404, 7.529], [3.072, 8.407, 9.015], [8.108, 2.657, 11.287], [4.779, 7.23, 7.203], [6.358, 0.833, 6.35], [9.368, 1.749, 10.649], [8.28, 4.0, 5.52], [10.03, 7.358, 5.806], [0.396, 3.266, 5.422], [7.738, 0.859, 7.248], [6.208, 4.154, 10.2], [0.888, 8.255, 5.68], [6.811, 3.658, 6.112], [9.957, 6.986, 10.497], [2.014, 9.893, 10.951], [4.859, 0.7, 7.066], [0.033, 4.191, 8.99], [2.74, 7.379, 11.43], [2.9, 2.423, 15.84], [3.263, 0.778, 7.5], [5.786, 3.192, 8.939], [3.195, 4.858, 10.67], [3.914, 7.117, 8.546], [10.159, 9.804, 7.384], [5.854, 0.858, 10.987], [6.037, 6.415, 6.561], [4.265, 3.652, 8.527], [9.785, 2.542, 14.549], [5.936, 1.67, 9.531], [1.593, 3.817, 8.789], [3.883, 6.241, 11.149], [0.844, 1.93, 6.226], [7.196, 6.24, 7.72], [6.655, 10.052, 5.369], [10.175, 5.834, 5.24], [2.722, 1.938, 11.478], [10.276, 5.492, 9.94], [2.39, 1.992, 6.79], [0.632, 7.938, 9.92], [3.034, 0.657, 10.657], [7.415, 8.677, 5.763], [10.036, 1.147, 11.943], [10.068, 2.951, 9.861], [3.097, 0.935, 9.066], [9.21, 0.554, 7.895], [8.287, 7.394, 8.138], [10.138, 1.238, 15.504], [6.299, 2.237, 5.505], [8.869, 8.301, 5.119], [2.099, 8.426, 10.317], [10.222, 1.77, 7.426], [6.846, 4.471, 12.754], [7.022, -0.085, 11.518], [5.612, 5.245, 13.598], [7.6, 8.695, 7.405], [9.02, 0.628, 9.498], [2.43, 9.941, 7.03], [6.716, 3.41, 11.537], [2.547, 5.149, 20.117], [4.048, 6.701, 18.3], [5.969, 5.023, 19.964], [5.972, 8.871, 23.683], [4.864, 2.986, 15.967], [2.796, 10.07, 20.125], [2.474, 8.874, 23.685], [0.546, 3.344, 19.019], [0.388, 8.962, 17.407], [9.247, 7.733, 17.186], [5.021, 1.261, 17.242], [4.218, 6.468, 21.681], [5.213, 4.388, 17.229], [7.818, 6.178, 17.525], [4.217, 2.47, 23.257], [9.47, 6.432, 23.642], [0.72, 9.193, 21.872], [2.47, 3.619, 23.694], [6.4, 6.305, 14.486], [5.968, 1.178, 23.628], [3.541, 2.759, 18.912], [2.471, 10.308, 22.152], [0.713, 1.222, 21.672], [5.972, 10.309, 22.155], [4.216, 1.218, 21.671], [9.402, 7.268, 15.299], [9.472, 10.312, 22.158], [9.472, 8.876, 23.69], [9.241, 5.059, 20.037], [4.221, 9.191, 21.866], [7.721, 1.222, 21.676], [4.222, 7.724, 23.262], [0.967, 9.731, 19.116], [7.627, 9.577, 19.336], [0.718, 2.47, 23.262], [1.812, 2.673, 17.579], [5.965, 3.619, 23.685], [0.677, 5.216, 19.417], [7.588, 6.305, 19.52], [6.882, 0.433, 16.474], [7.723, 7.725, 23.262], [2.505, 7.803, 15.709], [5.969, 5.059, 22.161], [2.469, 5.06, 22.167], [4.213, 4.713, 18.955], [2.291, 4.833, 17.572], [0.721, 7.726, 23.267], [9.468, 1.18, 23.632], [4.225, 9.376, 18.074], [2.126, 0.692, 18.102], [7.55, 0.864, 18.383], [9.47, 5.062, 22.168], [7.724, 6.47, 21.68], [2.144, 6.931, 17.39], [9.606, -0.163, 19.925], [5.724, -0.196, 20.039], [7.721, 3.944, 21.875], [7.724, 9.193, 21.869], [8.869, 7.882, 19.336], [2.471, 6.431, 23.638], [6.21, 7.848, 19.551], [2.466, 1.177, 23.623], [0.72, 3.946, 21.88], [5.974, 6.429, 23.632], [4.161, 8.289, 19.694], [7.599, 9.032, 17.348], [4.216, 3.942, 21.87], [7.719, 2.473, 23.262], [9.468, 3.621, 23.694], [4.15, 0.813, 19.071], [8.766, 0.33, 15.531], [0.716, 6.473, 21.684], [3.246, 10.256, 15.936], [7.169, 7.961, 12.267], [1.344, 2.274, 13.242], [5.768, 2.171, 12.033], [0.028, 1.914, 16.928], [2.003, 7.918, 19.21], [0.192, 6.277, 17.756], [6.675, 2.247, 15.42], [8.485, 4.728, 15.426], [5.753, 9.765, 15.362], [7.936, 1.281, 13.419], [0.556, 8.417, 14.108], [0.844, 0.349, 14.816], [4.821, 6.12, 12.438], [5.72, 7.539, 16.537], [8.938, 2.333, 19.639]]}, "run_times": ["melt and quench of 2 cells with the learned potential PET-MAD, 64 runs (160 atoms): 2,636 to 7,212 s each on 4 vCPUs (AMD EPYC, Intel Xeon).", "r²SCAN relaxation, 127 runs (160 atoms): 93 to 1,221 s each on 16 vCPUs (AMD EPYC, Intel Xeon).", "HSE06 single point, 4 runs (160 atoms): 686 to 1,504 s each on 16 vCPUs (AMD EPYC, Intel Xeon)."]}